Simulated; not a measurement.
{"formula": "SrZrSe3", "space_group": "Pnma", "property": "electric field gradients and quadrupole couplings", "method": {"name": "r²SCAN+rVV10", "program": "dft", "known_error": "In our tests on 74 crystals, 83 quadrupole couplings of various elements lay typically 10% from the measured ones, and within 25% four times in five, though small ones can be far off."}, "notes": ["The gradients are for atoms at rest. Vzz is the tensor's principal value of largest size. A coupling is the size of eQVzz/h, for the isotope's tabulated quadrupole moment Q (Stone, IAEA, INDC(NDS)-0833, 2021). A site's number counts its element's sites in the structure's order."], "caution": "Some of these results are doubtful; see the notes after them.", "structure": {"cell": {"a": 8.955, "b": 3.968, "c": 14.495}, "sites": [["Sr", "4c", 0.0619, 0.25, 0.1782], ["Zr", "4c", 0.3293, 0.25, 0.9429], ["Se", "4c", 0.2082, 0.25, 0.7813], ["Se", "4c", 0.3398, 0.25, 0.5139], ["Se", "4c", 0.4815, 0.25, 0.108]], "relaxed_in": "r²SCAN+rVV10", "starting_structure": "a calculated one from the Materials Project"}, "values": {"sites": {"Sr": {"Vzz_1e21_V_per_m2": 1.08, "asymmetry": 0.57, "Vzz_axis": "along b", "isotope": "87Sr", "quadrupole_coupling_size_MHz": 7.93, "highest_NQR_line_MHz": 1.29}, "Zr": {"Vzz_1e21_V_per_m2": -3.8, "asymmetry": 0.45, "isotope": "91Zr", "quadrupole_coupling_size_MHz": 16.2, "highest_NQR_line_MHz": 4.67}, "Se1": {"Vzz_1e21_V_per_m2": 6.47, "asymmetry": 0.2}, "Se2": {"Vzz_1e21_V_per_m2": 3.99, "asymmetry": 0.99}, "Se3": {"Vzz_1e21_V_per_m2": 1.96, "asymmetry": 0.83}}}, "ground_state": {"method": "r²SCAN+rVV10", "program": "dft", "energy_above_hull_meV_per_atom": 0, "magnetic_order": "none"}, "notes_on_the_results": {"notes": ["Where the asymmetry is near 1, Vzz's sign and axis say little.", "The remaining notes are on the crystal's structure and ground state.", "In r²SCAN+rVV10, a gap as narrow as this crystal's is often half the real one, or less."]}, "run_times": {"this_property": ["r²SCAN+rVV10 single point with electric field gradients (20 atoms, 84 k-points): 13 s on 16 vCPUs (AMD EPYC)."]}}